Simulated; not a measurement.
{"formula": "Nd3DyS6", "space_group": "R-3", "property": "effective masses", "method": {"name": "r²SCAN+rVV10 without spin–orbit coupling or phonons, as the bare bands' conductivity masses, averaged over each edge's carriers at 300 K", "program": "Our DFT code and BoltzTraP2 26.3.1", "known_error": "We have no test with 4f electrons in the core, and in our tests against HSE06 with spin–orbit coupling, r²SCAN's mean masses were 8% off for the electrons of 12 semiconductors and 13% off for the holes of nine, which were mostly too light."}, "notes": ["A carrier's mass is the harmonic mean over directions.", "The distance to the next band is the least at one k-point, among the states within 0.1 eV of the edge.", "Real 4f levels, which are left out, can lie within the gap, and then take the place of a band edge.", "Spin–orbit coupling splits a degenerate valence top, and can make the holes' density-of-states mass lighter.", "Coordinates of k are in the reciprocal axes of the conventional cell.", "The remaining notes are on the crystal's structure and ground state.", "Nd and Dy are calculated as trivalent, with their 4f electrons held in the core, so those moments and levels are left out. Their PAW files are pslibrary's, regenerated with an added f projector that was set by agreement with VASP.", "The gap in r²SCAN+rVV10 is usually too narrow, but the 4f levels that are left out, above all Pr's and Tb's, can really lie inside a wide gap, and make the real one narrower still."], "structure": {"cell": {"a": 11.75, "c": 13.825}, "sites": [["Nd", "18f", 0.0487, 0.2701, 0.2021], ["Dy", "3a", 0, 0, 0], ["Dy", "3b", 0, 0, 0.5], ["S", "18f", 0.0214, 0.209, 0.3991], ["S", "18f", 0.0313, 0.1918, 0.8788]], "relaxed_in": "r²SCAN+rVV10", "starting_structure": "a calculated one from the Alexandria database"}, "values": {"electron_mass_mₑ": 1.7, "electron_masses_by_direction_mₑ": {"in the ab plane": 2.4, "along c": 1.1}, "electron_density_of_states_mass_mₑ": 4.8, "effective_density_of_conduction_states_at_300_K_per_cm3": 2.6e+20, "conduction_bottom_at": "near k = (0.44, −0.3, 0.08)", "distance_to_the_next_conduction_band_eV": 0.0, "hole_mass_mₑ": 1.5, "hole_masses_by_direction_mₑ": {"in the ab plane": 1.2, "along c": 3.0}, "hole_density_of_states_mass_mₑ": 2.4, "effective_density_of_valence_states_at_300_K_per_cm3": 9.6e+19, "valence_top_at": "Γ", "distance_to_the_next_valence_band_eV": 0.0}, "ground_state": {"method": "r²SCAN+rVV10", "program": "our DFT code", "energy_above_hull_meV_per_atom": 67, "magnetic_order_without_4f_moments": "none"}, "notes_on_the_results": {"notes": ["Two bands meet at the valence top, to within 5 meV."]}, "run_times": {"this_property": ["Our DFT code, r²SCAN+rVV10 single point with band energies, 6 runs (20 atoms, 3×3×3 k-mesh): from 8 s (bands at 20 k-points) to 37 s (bands at 259 k-points) on 16 vCPUs, summing to 2.0 min.", "Our DFT code, r²SCAN+rVV10 single point with band energies (20 atoms, 3×3×3 k-mesh, bands at 1 k-point): 13 s on 4 vCPUs (AMD EPYC).", "BoltzTraP2, band interpolation and Boltzmann transport (20 atoms, 10 bands, 518 irreducible k-points): 10 s on 4 vCPUs (AMD EPYC).", "Together these used 34 vCPU-minutes."]}}